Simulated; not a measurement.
{"subject": "Diffusion of one Mo adatom on Co(0001) under 1.5% of biaxial tension", "series": ["Adatoms on Co(0001) under 1.5% of biaxial tension, in which the adatom changes", "Mo adatoms on Co(0001), under strain, in which the biaxial strain changes"], "substrate": "The cell has Co₆₄ and one adatom, in 10.21 × 10.21 Å at 60°, and is 22.0 Å high. It was cut from the hcp crystal (a = 2.516 Å in RPBE, and r²SCAN+rVV10's c/a of 1.626), with close-packed rows along x, and its lowest 32 atoms are held. In RPBE the slab's moments of over 0.3 μB are all parallel. The clean slab was relaxed in each semilocal method, also from one random shake, which found nothing lower by over 0.02 eV. No other reconstruction was tried, whatever the real face does.", "method": {"RPBE": "Plane-wave PAW in the DFT code, with a cutoff of 420 eV (the middle of a smooth one), 3 × 3 k-points centred on Γ, Gaussian smearing of 0.15 eV extrapolated to zero, and a dipole correction. Spin is collinear, with a free moment. Each site and saddle is converged to 0.03 eV/Å on DFT's own forces, and each saddle's DFT curvature along its path is negative or nearly zero, unless a doubt says otherwise. Forces had an SCF tolerance of 1e-6 eV an atom, which is looser than the default. Each energy had the default, and the program's search for lower electronic states. In a magnetic slab that search keeps the order of the slab's moments.", "r²SCAN+rVV10": "Converged in the same way at its own lattice constant (-2.1%), with a cutoff of 510 eV. Its points began at RPBE's, and it had no search of its own for other sites or paths.", "search": "The learned potential PET-OMat-S v1.0.0, corrected to this case's 15 RPBE points, proposed the structures. From 6 unlike places it found 2 sites and traced 2 paths between sites, and 4 exchanges with one surface atom, of which DFT followed the lowest if it came within about 0.6 eV of the hops. Every energy here is DFT's, but which sites a saddle joins, and the stability of each point in other directions, rest on that corrected potential. An exchange that DFT didn't follow can still end far below the adatom's lowest site.", "left_out": "The energies have no zero-point or thermal part, and no spin–orbit coupling. The cell is neutral, and the surface has no defects but those named."}, "known_errors": ["No measurement on a strained, capped, alloyed or partly covered metal was compared. Against 87 measured barriers on flat faces, mostly of metals, r²SCAN+rVV10's median error is 26% (0.08 eV), more often too high than too low, which misses our mark of 20%. Between cases that share an adatom or a substrate and differ by over 0.1 eV, it has the right order in 169 of 186 pairs, with a mean error of 47% of the mean difference. The measurements have errors too, and those of different laboratories sometimes differ severalfold. On the 67 that all three have, the median errors are 25% in r²SCAN+rVV10, 26% in PBEsol and 19% in RPBE.", "Against 26 measured adsorption energies of metal atoms, nearly all on metals, r²SCAN+rVV10's median error is 26% (0.53 eV; always guessing the measured median gives 15%), and it binds too strongly in 21. That misses our mark of 10%.", "A harder search from other starts, begun on another potential, was made for 24 random cases of this sort. It changed none of 31 barriers by over 0.03 eV, and 2 more had a value in only one of the searches. Rearranged structures are only met by chance, and it met one over 0.1 eV below the usual search's lowest in 1 of those cases. In one its lowest site was 1.6 eV (20%) higher.", "In 15 random cases on flat metals, two more layers with a finer k-mesh and more vacuum changed barriers by a mean of 0.01 eV (2% of their mean size) and at most 0.03 eV, and adsorption energies by a mean of 0.04 eV (1% or less of their mean size) and at most 0.14 eV. In 1 case the larger cell gave no barrier. In one more the two cells' lowest sites were unlike structures, 2.8 eV apart.", "In 11 random cases on flat metals, a wider cell changed barriers by a mean of 0.01 eV (3% of their mean size) and at most 0.07 eV, and adsorption energies by a mean of 0.04 eV (1% of their mean size) and at most 0.11 eV. In one more the two cells' lowest sites were unlike structures, 1.1 eV apart."], "meanings": "An adsorption energy is from the clean slab and the free atom, and is negative where the atom binds. A barrier for hopping is the highest saddle on the lowest route that was found from the adatom's lowest site to a copy of it, less that site's energy. A structure counts as rearranged, and not as a site, if an atom of the slab has left its place, or if the adatom lies over 2 Å below where it would touch the slab from above (by covalent radii).", "energies_eV": {"barrier for hopping, in the easiest direction": {"RPBE": 0.317, "r²SCAN+rVV10": 0.259}, "adsorption energy": {"RPBE": -3.447, "r²SCAN+rVV10": -3.354}}, "rates_per_second": {"about": "At 25, 100, 250 and 400 °C, for crossing one copy of that saddle from the site that its barrier counts from, by transition-state theory with no tunnelling or recrossing. Every method takes RPBE's prefactors, which treat the adatom alone, on a held slab, as a quantum harmonic oscillator. The prefactors haven't been checked against measurements, and an error of 0.1 eV in a barrier changes a rate 49-fold at 25 °C and 5.6-fold at 400 °C.", "hopping, in the easiest direction": {"prefactor": "3.2e12, 3.2e12, 3.2e12, 3.2e12 (from vibrations of 3.1, 3.1 and 6.1 THz at the site, and 3.3 and 5.7 THz across the saddle)", "RPBE": "1.4e7, 1.7e8, 2.8e9, 1.4e10", "r²SCAN+rVV10": "1.4e8, 1.0e9, 1.0e10, 3.7e10"}}, "routes_in_RPBE": {"barrier for hopping, in the easiest direction": "Routes of this height span the whole plane. On the corrected potential one of them has 2 moves, of 1.5 and 1.5 Å, and advances by (2.6, 0.0) Å."}, "sites_and_saddles_in_RPBE": {"lowest site": {"place": "an hcp hollow (above an atom of the second layer)", "nearest_neighbours_A": "3 Co at 2.23", "height_over_the_clean_slab's_outermost_atom_A": 1.61, "most_displaced_atom_of_the_slab": "Co, by 0.11 Å", "adatom's_Bader_charge_e": 0.36, "adatom's_Hirshfeld_moment_muB_along_the_top_layer's": -0.99, "change_in_the_work_function_eV": -0.71, "atoms_around_the_adatom_A": "Mo 0.00 0.00 0.00; Co 1.37 -0.79 -1.57; Co 0.00 1.58 -1.57; Co -1.37 -0.79 -1.57; Co 2.53 1.46 -1.57; Co 0.00 -2.93 -1.57; Co -2.54 1.46 -1.57; Co 0.00 0.00 -3.55"}, "saddle of the hop": {"energy_over_the_lowest_site_eV": 0.317, "place": "0.3 Å from an fcc hollow (above no atom of the second layer)", "nearest_neighbours_A": "2 Co at 2.20, 1 Co at 2.36", "height_over_the_clean_slab's_outermost_atom_A": 1.65, "most_displaced_atom_of_the_slab": "Co, by 0.14 Å", "adatom's_Bader_charge_e": 0.34, "adatom's_Hirshfeld_moment_muB_along_the_top_layer's": -1.16, "change_in_the_work_function_eV": -0.71, "adatom's_rough_share_of_the_motion_along_the_path": 0.85, "atoms_around_the_adatom_A": "Mo 0.00 0.00 0.00; Co -0.34 -1.44 -1.63; Co 1.08 1.01 -1.63; Co -1.54 0.89 -1.56; Co 2.24 -1.29 -1.61; Co -0.27 3.10 -1.62; Co -2.83 -1.32 -1.63; Co 1.00 -0.58 -3.59; Co -1.54 -0.59 -3.60; Co -0.27 1.63 -3.60; Co 3.56 0.89 -1.65; Co 1.01 -3.54 -1.65"}, "other site 1": {"energy_over_the_lowest_site_eV": 0.3, "place": "an fcc hollow (above no atom of the second layer)", "nearest_neighbours_A": "3 Co at 2.24", "height_over_the_clean_slab's_outermost_atom_A": 1.67, "most_displaced_atom_of_the_slab": "Co, by 0.10 Å", "adatom's_Bader_charge_e": 0.35, "adatom's_Hirshfeld_moment_muB_along_the_top_layer's": -1.16, "change_in_the_work_function_eV": -0.71, "atoms_around_the_adatom_A": "Mo 0.00 0.00 0.00; Co 1.34 0.78 -1.62; Co 0.00 -1.55 -1.62; Co -1.35 0.78 -1.62; Co 2.54 -1.47 -1.64; Co 0.00 2.93 -1.64; Co -2.54 -1.47 -1.64; Co 1.27 -0.74 -3.63; Co 0.00 1.47 -3.63; Co -1.28 -0.74 -3.63"}}, "clean_surface": {"work_function_eV": {"RPBE": 4.68, "r²SCAN+rVV10": 5.02}, "top_layer's_d_band_centre_from_the_Fermi_level_eV": {"RPBE": {"Co": -1.34}}, "largest_Hirshfeld_moment_of_an_atom_muB": {"RPBE": 1.81, "r²SCAN+rVV10": 1.88}}, "free_atom": {"moment_muB": {"RPBE": 6.0, "r²SCAN+rVV10": 6.0}}, "run_times": ["r²SCAN+rVV10 relaxation of a bulk metal in the DFT code (2 atoms): 14 s on 8 vCPUs (AMD EPYC).", "r²SCAN+rVV10 relaxation of a clean slab (64 atoms): 368 s on 16 vCPUs (AMD EPYC).", "RPBE relaxation of a bulk metal in the DFT code (2 atoms): 13 s on 8 vCPUs (AMD EPYC).", "RPBE relaxation of a clean slab, 2 runs (64 atoms): 44 to 625 s each on 16 vCPUs (AMD EPYC, Intel Xeon).", "search for sites and paths on the learned potential PET-OMat-S v1.0.0 (65 atoms): 202 s on 8 vCPUs (AMD EPYC).", "RPBE single points that steer the search in the DFT code, 4 runs (65 atoms): 184 to 469 s each on 16 vCPUs (AMD EPYC, Intel Xeon).", "search for sites and paths on the learned potential PET-OMat-S v1.0.0, corrected to the DFT points so far, 3 runs (65 atoms): 108 to 243 s each on 8 vCPUs (AMD EPYC).", "RPBE points that settle a minimum, and its search for lower states, in the DFT code, 2 runs (65 atoms): 274 to 287 s each on 16 vCPUs (AMD EPYC).", "RPBE points that settle a saddle, and its search for lower states, in the DFT code (65 atoms): 594 s on 16 vCPUs (AMD EPYC 9755).", "RPBE single point of a clean slab, with the search for lower states, in the DFT code (64 atoms): 212 s on 16 vCPUs (Intel Xeon).", "RPBE states of a free atom in the DFT code (1 atoms): 9 s on 8 vCPUs (AMD EPYC).", "RPBE single points for the adatom's vibrations in the DFT code, 2 runs (65 atoms): 302 to 328 s each on 16 vCPUs (AMD EPYC).", "r²SCAN+rVV10 single point of a clean slab, with the search for lower states, in the DFT code (64 atoms): 313 s on 16 vCPUs (AMD EPYC).", "r²SCAN+rVV10 states of a free atom in the DFT code (1 atoms): 32 s on 8 vCPUs (AMD EPYC).", "r²SCAN+rVV10 points that settle a minimum, and its search for lower states, in the DFT code, 2 runs (65 atoms): 1,175 to 1,507 s each on 16 vCPUs (AMD EPYC 9755, Intel Xeon).", "r²SCAN+rVV10 points that settle a saddle, and its search for lower states, in the DFT code (65 atoms): 2,425 s on 16 vCPUs (Intel Xeon 6975P-C)."]}